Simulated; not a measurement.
{"formula": "MgCd3O4", "space_group": "P-43m", "property": "Raman spectrum", "method": {"name": "harmonic modes at Γ, from force constants, Born charges and Raman tensors by perturbation theory in r²SCAN, with Placzek's formula for a powder's areas at 532 nm and 300 K, off resonance", "program": "The DFT code, with our own scripts for the modes, their symmetries and their areas", "known_error": "In our tests on 40 insulators, half of 110 measured Raman lines were met within 1.4%, and nine in ten within 7%; the line of largest area was the one that is measured strongest in 8 of 10 crystals (whose spectra we took from memory), and no efficiency was set against a measured one."}, "notes": ["Strongest means of largest area. Widths aren't calculated, and a narrow line may stand taller.", "Only a few kinds of bond are examined in naming a mode's motion, so it may also stretch others.", "Stability away from Γ wasn't calculated.", "The remaining notes are on the crystal's structure and ground state.", "The gap of an oxide of Zn, Cd, In or tetravalent Sn in r²SCAN is often half the real one."], "caution": "Some of these results are doubtful; see the notes after them.", "structure": {"cell": {"a": 4.938}, "sites": [["Mg", "1a", 0, 0, 0], ["Cd", "3c", 0, 0.5, 0.5], ["O", "4e", 0.2315, 0.2315, 0.2315]], "relaxed_in": "r²SCAN", "starting_structure": "a calculated one from the Alexandria database"}, "values": {"lines_allowed_by_symmetry": 6, "strongest_line_cm-1": 111, "strongest_line_percent_of_area": 59, "strongest_line_efficiency_1e-9_per_cm_per_sr": 220, "total_efficiency_1e-9_per_cm_per_sr": 370, "lines": [{"frequency_cm-1": 111, "symmetry": "T2", "area_percent_of_strongest": 100, "kinetic_energy_and_motion": "Cd 81%"}, {"frequency_cm-1": 271, "symmetry": "T2", "area_percent_of_strongest": 34, "kinetic_energy_and_motion": "Mg 38%, Cd 33%, O 29%"}, {"frequency_cm-1": 374, "symmetry": "T2", "area_percent_of_strongest": 5, "kinetic_energy_and_motion": "O 84%"}, {"frequency_cm-1": 480, "symmetry": "E", "area_percent_of_strongest": 6, "kinetic_energy_and_motion": "O 100%"}, {"frequency_cm-1": 494, "symmetry": "T2", "area_percent_of_strongest": 1, "kinetic_energy_and_motion": "O 63%, Mg 37%; stretches Mg–O"}, {"frequency_cm-1": 504, "symmetry": "A1", "area_percent_of_strongest": 23, "kinetic_energy_and_motion": "O 100%; stretches Mg–O"}], "optical_modes_by_where_symmetry_allows_them": {"Raman": "A1 + E", "Raman and infrared": "4T2", "neither Raman nor infrared": "2T1"}, "mean_electronic_permittivity": 4.85}, "ground_state": {"method": "r²SCAN", "program": "dft", "energy_above_hull_meV_per_atom": 110, "magnetic_order": "none"}, "notes_on_the_results": {"notes": ["With a least direct gap of only 0.88 eV in r²SCAN, the Raman strengths are rough, and in our test a gap of 1.2 eV gave ZnO the wrong strongest line. They grow fast as a gap narrows, so any error in the gap shows in them, and a laser of 2.33 eV that is near the real gap, or above it, gives other strengths, by resonance.", "Polar modes are given at their transverse frequencies, with only the Raman area that is scattered within about 15 cm⁻¹ of those. Their longitudinal and oblique waves scatter at other frequencies, up to 554 cm⁻¹, and are left out of the lines, the total and the shares.", "The remaining notes are on the crystal's structure and ground state.", "Another structure of this formula, one built by analogy with a form of CaCd₃O₄, in space group Cmmm, lies 49 meV per atom below the crystal."]}, "run_times": {"this_property": ["r²SCAN DFPT Γ-point phonons, permittivity and Born charges with their ground state (8 atoms, 256 k-points, further k-points of its own for the field's response): 47 s on 16 vCPUs (AMD EPYC).", "r²SCAN DFPT Raman tensors and χ⁽²⁾ with their ground state (8 atoms, 5×5×5 k-mesh, 10×10×10 k-mesh for the density and further k-points of its own for the field's response): 1.8 min on 16 vCPUs (AMD EPYC).", "Together these used 41 vCPU-minutes."]}}